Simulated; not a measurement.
{"formula": "NdEuCuS3", "space_group": "Pnma", "property": "effective masses", "method": {"name": "r²SCAN without spin–orbit coupling or phonons, as the bare bands' conductivity masses, averaged over each edge's carriers at 300 K", "program": "Our DFT code and BoltzTraP2 26.3.1", "known_error": "We have no test on magnets or on bands as narrow as its holes', whose masses depend strongly on the functional, and whose real carriers often hop as small polarons."}, "notes": ["A carrier's mass is the harmonic mean over directions.", "The distance to the next band is the least at one k-point, among the states within 0.1 eV of the edge.", "Spin–orbit coupling on its heavy atoms can change the masses markedly.", "Real 4f levels, which are left out, can lie within the gap, and then take the place of a band edge.", "The moments are held in their order, which a real crystal may have lost at 300 K. Another order, even of nearly the same energy, can halve or double a heavy mass.", "Values are capped at 50 mₑ. A heavier mass is only rough, and the interpolation's noise can make it far too light.", "r²SCAN puts europium's filled 4f states too high, so the holes here may be theirs where a real crystal's aren't.", "Coordinates of k are in the reciprocal axes of the conventional cell.", "The remaining notes are on the crystal's structure and ground state.", "Nd is calculated as trivalent, with its 4f electrons held in the core, so their moment and levels are left out. Its PAW file is pslibrary's, regenerated with an added f projector that was set by agreement with VASP.", "r²SCAN can make the volume of a compound of divalent Eu 5% too small.", "r²SCAN puts europium's filled 4f states too high, so the real gap may be much wider than r²SCAN's.", "r²SCAN can choose the wrong magnetic order, or give one to a crystal that really has none."], "caution": "Some of these results are doubtful; see the notes after them.", "values": {"electron_mass_mₑ": 1.2, "electron_masses_by_direction_mₑ": {"along b": 0.62, "along a": 1.9, "along c": 2.1}, "electron_density_of_states_mass_mₑ": 1.9, "effective_density_of_conduction_states_at_300_K_per_cm3": 6.5e+19, "conduction_bottom_at": "Γ", "distance_to_the_next_conduction_band_of_its_spin_eV": 0.07, "hole_mass_mₑ": "over 50", "hole_masses_by_direction_mₑ": {"along b": "over 50", "along c": "over 50", "along a": "over 50"}, "hole_density_of_states_mass_mₑ": 34, "effective_density_of_valence_states_at_300_K_per_cm3": 4.9e+21, "valence_top_at": "zone-boundary point k = (0.5, 0, 0)", "distance_to_the_next_valence_band_of_its_spin_eV": 0.0}, "structure": {"cell": {"a": 11.066, "b": 4.037, "c": 11.425}, "sites": [["Nd", "4c", 0.0136, 0.25, 0.1827], ["Eu", "4c", 0.1825, 0.25, 0.5056], ["Cu", "4c", 0.2571, 0.25, 0.7845], ["S", "4c", 0.1173, 0.25, 0.9413], ["S", "4c", 0.2787, 0.25, 0.1925], ["S", "4c", 0.4497, 0.25, 0.8615]], "relaxed_in": "r²SCAN", "starting_structure": "a calculated one from the Materials Project"}, "ground_state": {"method": "r²SCAN", "program": "our DFT code", "energy_above_hull_meV_per_atom": 0, "magnetic_order_without_the_4f_moments_of_Nd": "antiferromagnetic", "kind_of_order_is_decided_in_this_method": false}, "notes_on_the_results": {"notes": ["The valence band comes within 0.02 eV of its top at Γ too.", "Holes, whose edge lies at the zone-boundary point k = (0.5, 0, 0): 69 mₑ along b, 120 along c and 550 along a, with a harmonic mean of 120. Their band comes within 0.02 eV of that edge at Γ, where the gap counts as direct. Their density-of-states mass, with all bands and valleys, is 33.7 mₑ. At the edge's own wavevector, the next band of its spin lies 0.03 eV lower. Among the states within 0.1 eV of the edge, that vertical distance falls to zero.", "The gap of these bands, 0.11 eV, is well under HSE06's, 1.20, so their edges may be other states than the real ones, or have other shapes.", "The remaining notes are on the crystal's structure and ground state.", "Learned potentials relaxed some other structures of this formula and put them higher, and DFT didn't calculate them, so one may still be lower.", "The magnetic order is undecided, since the lowest states are too close to rank with confidence."]}, "run_times": {"this_property": ["Our DFT code, r²SCAN single point with band energies, 7 runs (24 atoms, 84 k-points, spin-polarised): from 36 s (bands at 1 k-point) to 6.1 min (bands at 320 k-points) on 16 vCPUs (AMD EPYC), summing to 17 min.", "BoltzTraP2, band interpolation and Boltzmann transport (24 atoms, 36 bands, 392 irreducible k-points): 13 s on 4 vCPUs (Intel Xeon).", "Together these used 4.6 vCPU-hours."]}}